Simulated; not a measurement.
{"formula": "HgTe", "space_group": "P3_221", "property": "point defect", "of": {"defect": "Te vacancy"}, "method": {"name": "HSE06 supercell at one k-point, with the atoms held where r²SCAN+rVV10 left them after a search in PBEsol, and corrected for its size", "program": "VASP 6.6.1, with our DFT code for the band gap and the permittivities, and pydefect 0.10.1 for the correction", "known_error": "Seven anion vacancies' levels were 0.5 eV from measured ones on average."}, "notes": ["Charges from +2 to −2 were calculated, in a supercell of 54 atoms whose images lie 13.0 Å apart. There, at one mean-value k-point, away from Γ, VASP relaxed 15 defect structures with PBEsol, and then, with r²SCAN+rVV10, the best at each charge that the defect held. A relaxation stops, often at its first step in the second functional, once it is predicted to gain under 4 meV more in the first or 8 meV in the second, and that gain is counted. One that runs out of steps may have up to 50 meV left. The size correction (after Kumagai and Oba) uses a static permittivity of 28 to 42 by axis.", "The remaining notes are on the crystal's structure and ground state.", "Without spin–orbit coupling, a narrow gap in r²SCAN+rVV10 of a compound of Sb, Te, Hg or Tl can be too wide as well as too narrow."], "caution": "Some of these results are doubtful; see the notes after them.", "structure": {"cell": {"a": 4.558, "c": 10.284}, "sites": [["Hg", "3a", 0.3374, 0, "2/3"], ["Te", "3b", 0.4695, 0, "1/6"]], "relaxed_in": "r²SCAN+rVV10", "starting_structure": "a calculated one from the Materials Project"}, "values": {"host_band_gap_eV": 0.95, "stable_charges": null, "transition_levels": [{"charges": "+2/0", "above_valence_band_eV": null, "below_conduction_band_eV": null}, {"charges": "0/-2", "above_valence_band_eV": null, "below_conduction_band_eV": null}]}, "ground_state": {"method": "r²SCAN+rVV10", "program": "our DFT code", "energy_above_hull_meV_per_atom": 9, "magnetic_order": "none"}, "notes_on_the_results": {"notes": ["VASP then ran HSE06 on five of the defect's structures and on the perfect cell, with the atoms held. Those are the states that were stable in r²SCAN or might become so, and the hybrid hasn't tested any other charge. The valence-band top is the perfect cell's highest level, moved by r²SCAN's step from its k-point to the true top, and the gap of 1.0 eV is HSE06's by our DFT code. These values leave out spin–orbit coupling, which narrows the ground state's gap by 0.04 eV.", "As the Fermi level rises through the gap, the defect's charge seems to go from +2 to 0, then −2. (+2/0) isn't settled: at a charge of +1, not every starting structure settled in the search for a distortion that traps its electron. Whatever that state's energy, the charges +2 and 0 cross 0.40 eV above the valence-band top and 0.55 eV below the conduction-band bottom. The charge of 0 may not be stable at all, since the state at a charge of +1 may lie lower. (0/−2) isn't settled, and came out 0.86 eV above the valence-band top and 0.10 eV below the conduction-band bottom. It takes more than one electron at once (negative U), and there the charge −1 lies 0.11 eV higher.", "Counting from the valence-band top, the study from r²SCAN+rVV10's energies, in the same gap, has (+2/0) unsettled at 0.19 eV; (0/−2) at 0.72 eV.", "At a charge of +2, one Hg atom nearby moves 1.0 Å away from the site, and then has 3 Te at 2.76 to 2.84 Å, while 2 other Hg atoms move 0.6 to 0.9 Å away from the site. At a charge of 0, one Hg atom nearby moves 2.0 Å towards the site, and then has 3 Hg at 3.04 to 3.67 Å and 1 Te at 3.70 Å. At a charge of −2, one Hg atom nearby moves 3.0 Å, into the empty site, and then has 4 Hg at 2.84 to 3.30 Å.", "That near the conduction-band bottom, and at so high a charge, (0/−2) may not lie in the gap at all, given the error of the correction for the cell's size. Not every starting structure settled in the search for a distortion that traps an electron at a charge of +2, so a lower state at a charge of +1 may have been missed.", "These further numbers aren't settled. By HSE06's own states, at +2, +1, 0, −1 and −2, (+2/+1) lies 0.15 eV inside the conduction band. The energy of so spread an electron depends on the cell. At its one k-point, the perfect crystal's lowest empty level lies 0.56 eV above the conduction-band bottom, and the electron gains up to 0.08 eV by exchange with itself.", "At a charge of −2 it has in effect become Hg on Te's site beside a vacancy of Hg. No barrier to that change was calculated, so a plain vacancy may persist, with other levels. Only the nearest neighbours are listed, so longer bonds may be left out.", "The remaining notes are on the crystal's structure and ground state.", "The crystal lies 9 meV per atom above another structure of this formula, a measured one (COD 1537778) in space group F-43m."]}, "run_times": {"this_property": ["Our DFT code, r²SCAN single point, 2 runs (6 atoms): 9 s (75 k-points) and 18 s (243 k-points) on 4 vCPUs (Intel Xeon Platinum 8488C).", "Our DFT code, r²SCAN single point with band energies, 3 runs (6 atoms, 144 k-points): from 12 s (bands at 18 k-points) to 29 s (bands at 113 k-points) on 4 vCPUs, summing to 59 s.", "Our DFT code, HSE06 single point with band energies (6 atoms, 108 k-points, bands at 4 k-points): 56 s on 16 vCPUs (AMD EPYC).", "Our DFT code, r²SCAN DFPT Γ-point phonons, permittivity and Born charges with their ground state (6 atoms, 144 k-points, 576-point k-mesh for the density and further k-points of its own for the field's response): 76 s on 16 vCPUs (AMD EPYC).", "pydefect, finite-size charge corrections, 19 runs: 2 to 3 s each on 4 vCPUs, summing to 47 s.", "Its runs, timed or not, include those on the perfect crystal, and the semilocal search for the defect's structures."]}}